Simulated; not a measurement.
{"formula": "AsOF3", "space_group": "P1", "property": "piezoelectric response", "method": {"name": "r²SCAN+rVV10, from the Berry phases and stresses of strained cells, the Born charges and the vibrations at Γ, at 0 K, with the response to a field in r²SCAN", "program": "dft", "known_error": "In our tests of r²SCAN on three crystals like wurtzite, d₃₃ was 2 to 20% from the measured one, and a soft crystal's coefficients, or those whose electrons' and atoms' parts largely cancel, can be much further off."}, "notes": ["The coefficients are the independent ones of one domain, in Voigt's notation, with x along a and y in the plane of a and b. e is for a held strain, and d for a free crystal. Both change sign in the inverted crystal.", "The remaining notes are on the crystal's structure and ground state.", "The gap of a halide in r²SCAN+rVV10 is typically 25 to 35% too narrow, by our tests."], "caution": "Some of these results are doubtful; see the notes after them.", "structure": {"cell": {"a": 5.243, "b": 5.217, "c": 5.27, "alpha": 87.98, "beta": 89.53, "gamma": 118.24}, "sites": [["As", "1a", 0, 0, 0], ["As", "1a", 0.4631, 0.8789, 0.6945], ["O", "1a", 0.1859, 0.7917, 0.8968], ["O", "1a", 0.6999, 0.7674, 0.7862], ["F", "1a", -0.1579, 0.7373, 0.237], ["F", "1a", 0.2812, 0.2141, 0.1847], ["F", "1a", 0.6341, 0.2287, 0.5958], ["F", "1a", 0.3281, 0.7146, 0.4262], ["F", "1a", 0.7966, 0.168, 0.0846], ["F", "1a", 1.1552, 0.2447, 0.7416]], "relaxed_in": "r²SCAN+rVV10", "starting_structure": "a guess, made by putting other elements into another crystal's structure, and relaxing or resizing it with learned potentials"}, "values": {"largest_longitudinal_e_C_per_m2": 0.47, "largest_longitudinal_d_pC_per_N": null, "largest_shear_d_pC_per_N": null, "size_of_hydrostatic_d_pC_per_N": null, "largest_longitudinal_g_mV_m_per_N": null, "largest_thickness_coupling_k2_percent": 6.6, "largest_shear_thickness_coupling_k2_percent": null, "largest_clamped_film_e31f_C_per_m2": null, "largest_harvesting_figure_GPa": null, "e_C_per_m2": {"e11": -0.28, "e12": 0.04, "e13": 0.05, "e14": 0.01, "e15": 0.25, "e16": 0.05, "e21": 0.04, "e22": 0.25, "e23": 0.03, "e24": 0.04, "e25": 0.0, "e26": 0.0, "e31": 0.19, "e32": -0.05, "e33": 0.22, "e34": 0.01, "e35": -0.02, "e36": 0.02}, "d_pC_per_N": null}, "ground_state": {"method": "r²SCAN+rVV10", "program": "dft", "energy_above_hull_meV_per_atom": 6, "magnetic_order": "none"}, "notes_on_the_results": {"notes": ["Elastic constants, with the atoms free and no field: C₁₁ = 90.2, C₁₂ = 9.0, C₁₃ = 30.4, C₂₂ = 35.4, C₂₃ = 2.6, C₃₃ = 27.5, C₄₄ = 6.1, C₅₅ = 22.2 and C₆₆ = 8.0 GPa, among others.", "The longitudinal e is largest in size along (x, y, z) = (−0.87, 0.07, 0.48), at +0.47 C/m². Of that, +0.02 comes from the electrons with the atoms held, and +0.45 from the atoms' shifts, to which the vibration at 662 cm⁻¹ (81% F and 17% As, by kinetic energy) gives +0.24.", "A plate's most nearly longitudinal thickness vibration has a coupling k² of up to 6.6%, with the plate's normal along (x, y, z) = (−0.70, 0.11, 0.70). Along it, the static permittivity with the cell held is 4.7, and the stiffness against stretching is 61 GPa. A shear thickness vibration's k² is too unsure to count as a result, since a small error in the forces would change it by more than a quarter.", "A clamped film's transverse coefficient e₃₁,f is too unsure to count as a result, since a small error in the forces would change it by more than a quarter.", "The strain coefficients d are too unsure to count one by one, since together they would change by more than a quarter with C₁₁, C₂₂, … C₆₆ each 1 GPa stiffer and the vibrations stiffer by their likely error. Most of that change comes from the vibrations, the lowest of which is at 50 cm⁻¹. So stiffened, the largest longitudinal d would be 11.6 pC/N, a plate's largest voltage coefficient g would be 279 mV m/N and the largest shear coefficient would be 23.2 pC/N. The hydrostatic coefficient is too unsure to count as a result, since a small error in the forces would change it by more than a quarter.", "Those oversensitive figures came out as follows: the shear k² 13.1%, e₃₁,f 0.29 C/m², e₃₁,f²/ε 1.9 GPa, the largest longitudinal d 23.3 pC/N, a plate's largest g 522.4 mV m/N, the largest shear coefficient 47.1 pC/N and the hydrostatic coefficient 15.2 pC/N.", "The remaining notes are on the crystal's structure and ground state.", "The crystal's relaxation moved far from the starting structure.", "The crystal lies 6 meV per atom above another structure of this formula, one from our own calculations in space group P-1, made of separate As₄O₄F₁₂ molecules."]}, "run_times": {"this_property": ["r²SCAN+rVV10 finite-difference Γ-point phonons with their ground state (10 atoms, 90 k-points): 97 s on 16 vCPUs (AMD EPYC).", "r²SCAN DFPT permittivity and Born charges with their ground state (10 atoms, 90 k-points, further k-points of its own for the field's response): 23 s on 16 vCPUs (AMD EPYC).", "r²SCAN+rVV10 single point with Berry-phase polarisation, 13 runs (10 atoms, 5×5×5 k-mesh): 14 to 17 s each on 4 vCPUs (AMD EPYC), summing to 3.4 min.", "Together these used 45 vCPU-minutes."]}}